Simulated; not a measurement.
{"formula": "HgPd2PtO6", "space_group": "Cmmm", "property": "band gap", "method": {"name": "HSE06, without phonons or spin–orbit coupling, but for the values that name the coupling", "program": "dft", "known_error": "We have no test on such crystals, and in our tests on nine compounds of Pd, Pt or Ir without moments, none an oxide, fluoride or chloride, HSE06 missed the measured gap by 0.3 eV on average, either way."}, "notes": ["The change that spin–orbit coupling makes to the gap is from HSE06 made self-consistent with it.", "Coordinates of k are in the reciprocal axes of the conventional cell."], "caution": "Some of these results are doubtful; see the notes after them.", "values": {"band_gap_eV": 0.32, "gap_type": "direct", "valence_top_at": "zone-boundary point k = (0, 0, 0.5)", "conduction_bottom_at": "zone-boundary point k = (0, 0, 0.5)", "least_direct_gap_eV": 0.32, "band_gap_with_spin_orbit_eV": 0.15, "least_direct_gap_with_spin_orbit_eV": 0.15}, "structure": {"cell": {"a": 7.277, "b": 10.316, "c": 3.134}, "sites": [["Hg", "2a", 0, 0, 0], ["Pd", "4f", 0.25, 0.25, 0.5], ["Pt", "2b", 0.5, 0, 0], ["O", "4j", 0, 0.1696, 0.5], ["O", "8p", 0.2005, 0.3715, 0]], "relaxed_in": "r²SCAN", "starting_structure": "a calculated one from the Open Quantum Materials Database"}, "ground_state": {"method": "r²SCAN", "program": "dft", "energy_above_hull_meV_per_atom": 35, "band_gap_eV": 0.0, "band_gap_with_spin_orbit_eV": 0.0, "magnetic_order": "none"}, "notes_on_the_results": {"notes": ["In so narrow a gap the coupling may have inverted the bands, which this calculation doesn't check.", "The remaining notes are on the crystal's structure and ground state.", "The ground state's bands, in r²SCAN, touch or overlap only slightly, and that functional can close a real gap."]}, "run_times": {"this_property": ["HSE06 single point with band energies, 2 runs (10 atoms, 150 k-points): 15 s (bands at 7 k-points) and 44 s (bands at 4 k-points) on 16 vCPUs.", "HSE06 single point (10 atoms, 150 k-points): 21 s on 16 vCPUs (Intel Xeon).", "HSE06+SOC single point with band energies, 2 runs (10 atoms, 150 k-points): 2.4 min (bands at 4 k-points) and 2.5 min (bands at 2 k-points) on 16 vCPUs (AMD EPYC).", "Together these used 99 vCPU-minutes."]}}